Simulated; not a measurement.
{"formula": "MgSn2O5", "space_group": "Cmcm", "property": "orbital make-up of the electronic states", "method": {"name": "r²SCAN, with Löwdin's projections of the states", "program": "our DFT code", "known_error": "In our tests on 61 crystals, our DFT code and VASP agreed within 0.05 eV on a centre and 1 point on a share nine times in ten, but another choice of orbitals often changes a share by 10 to 60% of itself, and typically moves a centre by 0.1 eV, or by 0.3 for an early metal's d and 0.7 for a metal's p."}, "notes": ["Our DFT code projects the states on free atoms' orbitals, made orthogonal by Löwdin's method, and our own script averages over energy, so counts and shares are approximate.", "A shell's centre is the mean energy of the middle 80% of its filled states, over all its element's atoms, and its marks are the means around their 10% and 90% points. Its count includes its share of the bonds, so a formally empty shell has one too.", "What a shell has below the lowest energy that is counted, as in the 2s bands of N, O and F, is left out, so its count can be short.", "Energies are from the valence-band top, and states are counted down to −12 eV, or −17 for Sn 5s. A shell may have gaps between its marks, so its centre is a mean and needn't be a level. Weight in a distant band can pull a mark far out, and the centre too.", "The shares of the highest filled and the lowest empty state are means over any states that are degenerate with them. Those within 0.3 eV can differ, since a flatter band nearby can outweigh that state.", "These states are calculated without spin–orbit coupling, which would split Sn 5p.", "The remaining notes are on the crystal's structure and ground state.", "The gap in r²SCAN is typically 20 to 30% too narrow, by our tests."], "caution": "Some of these results are doubtful; see the notes after them.", "values": {"filled_shells": {"Sn 5s": {"electrons_per_atom": 0.6, "centre_eV": -6.13, "lower_mark_eV": -7.4, "upper_mark_eV": -3.9}, "Sn 5p": {"electrons_per_atom": 0.9, "centre_eV": -3.43, "lower_mark_eV": -5.0, "upper_mark_eV": -1.7}, "O 2p": {"electrons_per_atom": 5.1, "centre_eV": -2.01, "lower_mark_eV": -5.0, "upper_mark_eV": -0.4}}, "shares_within_0.3_eV_of_the_valence_band_top_percent": {"O 2p": 97, "the rest": 2}, "shares_within_0.3_eV_of_the_conduction_band_bottom_percent": {"Sn 5s": 44, "O 2p": 14, "Sn 5p": 2, "the rest": 40}, "shares_of_the_highest_filled_state_percent": {"O 2p": 97, "the rest": 2}, "shares_of_the_lowest_empty_state_percent": {"Sn 5s": 46, "O 2p": 11, "Sn 5p": 1, "the rest": 43}}, "structure": {"cell": {"a": 3.941, "b": 10.319, "c": 10.214}, "sites": [["Mg", "4c", 0, 0.1877, 0.25], ["Sn", "8f", 0, 0.1356, 0.5666], ["O", "4c", 0, 0.7745, 0.25], ["O", "8f", 0, 0.0516, 0.1151], ["O", "8f", 0, 0.3059, 0.0642]], "relaxed_in": "r²SCAN", "starting_structure": "a calculated one from the Materials Project"}, "ground_state": {"method": "r²SCAN", "program": "our DFT code", "energy_above_hull_meV_per_atom": 57, "magnetic_order": "none"}, "notes_on_the_results": {"notes": ["The rest of the states lies in shells that aren't named, such as most elements' outer s, or in no orbital, as between the atoms. At the conduction-band bottom it is so large that the named shells are a poor description. Most metals' empty p shells aren't projected on, so their neighbours' counts and shares take in part of that weight."]}, "run_times": {"this_property": ["Our DFT code, r²SCAN single point with density of states (16 atoms, 147 k-points, 1,350-point k-mesh for the density of states): 21 s on 16 vCPUs (AMD EPYC)."]}}